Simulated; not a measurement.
{"formula": "GaUCl6", "space_group": "C2/m", "property": "orbital make-up of the electronic states", "method": {"name": "r²SCAN+rVV10, with Löwdin's projections of the states", "program": "our DFT code", "known_error": "In our tests on 61 crystals, our DFT code and VASP agreed within 0.05 eV on a centre and 1 point on a share nine times in ten, but another choice of orbitals often changes a share by 10 to 60% of itself, and typically moves a centre by 0.1 eV, or by 0.3 for an early metal's d and 0.7 for a metal's p."}, "notes": ["Our DFT code projects the states on free atoms' orbitals, made orthogonal by Löwdin's method, and our own script averages over energy, so counts and shares are approximate.", "A shell's centre is the mean energy of the middle 80% of its filled states, over all its element's atoms, and its marks are the means around their 10% and 90% points. Its count includes its share of the bonds, so a formally empty shell has one too.", "Energies are from the valence-band top, and states are counted down to −12 eV, or −17 for Ga 4s, Ga 4p, U 6d and Cl 3p. A shell may have gaps between its marks, so its centre is a mean and needn't be a level. Weight in a distant band can pull a mark far out, and the centre too.", "In reality the 5f states of U are much changed by spin–orbit coupling and by correlation, which are left out, so their figures are only a rough guide.", "The shares of the highest filled and the lowest empty state are means over any states that are degenerate with them. Those within 0.3 eV can differ, since a flatter band nearby can outweigh that state.", "The rest of the states lies in shells that aren't named, such as most elements' outer s, or in no orbital, as between the atoms. Most metals' empty p shells aren't projected on, so their neighbours' counts and shares take in part of that weight.", "The d shell of U is wide enough to take in part of the neighbours' states, so its weight in the filled states can be too high.", "The remaining notes are on the crystal's structure and ground state.", "A partly filled 5f shell has several states in r²SCAN, and a calculation can end in one that is up to 0.1 eV per atom above the lowest, with another gap and another ranking of the magnetic orders. In our tests against measurement, r²SCAN bound uranium's fluorides and chlorides too strongly, by 0.06 to 0.24 eV per atom, and most at its highest valences.", "The ground state's moments on uranium are the spins alone, without the orbital moments that spin–orbit coupling brings. The real moments on uranium, and their order, may be quite different, or they may vanish.", "r²SCAN puts the filled 5f levels of uranium too high and the empty ones too low, so the real gap may be much wider than r²SCAN's, as it was by 1.5 to 2 eV in our tests of three dioxides.", "With spin–orbit coupling a gap in r²SCAN+rVV10 is usually too narrow, so it needn't be nearer the real one than the gap without.", "r²SCAN+rVV10 can choose the wrong magnetic order, or give one to a crystal that really has none."], "structure": {"cell": {"a": 6.938, "b": 10.63, "c": 6.663, "beta": 104.55}, "sites": [["Ga", "2a", 0, 0, 0], ["U", "2d", 0, 0.5, 0.5], ["Cl", "4i", 0.2397, 0, 0.7054], ["Cl", "8j", 0.1996, 0.336, 0.7419]], "relaxed_in": "r²SCAN+rVV10", "starting_structure": "a calculated one from the Alexandria database"}, "values": {"filled_shells": {"Ga 4s": {"electrons_per_atom": 1.9, "centre_eV": -2.33, "lower_mark_eV": -4.9, "upper_mark_eV": -0.1}, "Ga 4p": {"electrons_per_atom": 0.8, "centre_eV": null, "lower_mark_eV": null, "upper_mark_eV": -2.2}, "U 6d": {"electrons_per_atom": 2.4, "centre_eV": null, "lower_mark_eV": null, "upper_mark_eV": -2.3}, "U 5f": {"electrons_per_atom": 2.7, "centre_eV": -1.25, "lower_mark_eV": -2.6, "upper_mark_eV": -0.1}, "Cl 3p": {"electrons_per_atom": 5.2, "centre_eV": -2.43, "lower_mark_eV": -3.8, "upper_mark_eV": -1.4}}, "shares_within_0.3_eV_of_the_valence_band_top_percent": {"U 5f": 53, "Ga 4s": 25, "Cl 3p": 18, "U 6d": 1, "the rest": 2}, "shares_within_0.3_eV_of_the_conduction_band_bottom_percent": {"U 5f": 80, "Cl 3p": 16, "Ga 4p": 1, "Ga 4s": 1, "the rest": 2}, "shares_of_the_highest_filled_state_percent": {"Ga 4s": 43, "Cl 3p": 36, "U 5f": 18, "the rest": 3}, "shares_of_the_lowest_empty_state_percent": {"U 5f": 77, "Cl 3p": 16, "Ga 4p": 3, "Ga 4s": 1, "the rest": 3}}, "ground_state": {"method": "r²SCAN+rVV10", "program": "our DFT code", "energy_above_hull_meV_per_atom": 160, "magnetic_order": "antiferromagnetic"}, "notes_on_the_results": {"notes": ["Part of Ga 4p lies far down, among the s bands, which pull its lower mark down to −14.5 eV, and can pull its centre too, which comes out at −5.22 eV, so neither is given as a value.", "Part of U 6d lies far down, among the s bands, which pull its lower mark down to −14.8 eV, and can pull its centre too, which comes out at −5.59 eV, so neither is given as a value."]}, "run_times": {"this_property": ["Our DFT code, r²SCAN+rVV10 single point with density of states (16 atoms, 48 k-points, 405-point k-mesh for the density of states, spin-polarised): 2.1 min on 16 vCPUs (Intel Xeon)."]}}